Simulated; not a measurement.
{"formula": "SrRhSi3", "space_group": "I4mm", "property": "orbital make-up of the electronic states", "method": {"name": "r²SCAN, with Löwdin's projections of the states", "program": "our DFT code", "known_error": "In our tests on 61 crystals, our DFT code and VASP agreed within 0.05 eV on a centre and 1 point on a share nine times in ten, but another choice of orbitals often changes a share by 10 to 60% of itself, and typically moves a centre by 0.1 eV, or by 0.3 for an early metal's d and 0.7 for a metal's p."}, "notes": ["Our DFT code projects the states on free atoms' orbitals, made orthogonal by Löwdin's method, and our own script averages over energy, so counts and shares are approximate.", "A shell's centre is the mean energy of the middle 80% of its filled states, over all its element's atoms, and its marks are the means around their 10% and 90% points. Its count includes its share of the bonds, so a formally empty shell has one too.", "Energies are from the Fermi level, and states are counted down to −12 eV, or −17 for Si 3p. A shell may have gaps between its marks, so its centre is a mean and needn't be a level. Weight in a distant band can pull a mark far out, and the centre too.", "Densities of states are of both spins, and are converged to about 5%, except beside narrow peaks and in dips. Those at the Fermi level are averaged over about 0.1 eV, so beside a steep edge they take in its tail.", "The rest of the states lies in shells that aren't named, such as most elements' outer s, or in no orbital, as between the atoms. Most metals' empty p shells aren't projected on, so their neighbours' counts and shares take in part of that weight.", "The empty d shell of Sr is projected on for the shares, and not for the counts.", "The d shell of Sr is wide enough to take in part of the neighbours' states, so its weight at the Fermi level can be too high."], "structure": {"cell": {"a": 4.26, "c": 9.977}, "sites": [["Sr", "2a", 0, 0, 0], ["Rh", "2a", 0, 0, 0.3525], ["Si", "2a", 0, 0, 0.5964], ["Si", "4b", 0, 0.5, 0.2446]], "relaxed_in": "r²SCAN", "starting_structure": "a calculated one, made by putting other elements into a structure from the Materials Project or the Crystallography Open Database and relaxing it with the learned potential PET-OMat"}, "values": {"filled_shells": {"Rh 4d": {"electrons_per_atom": 8.5, "centre_eV": -3.14, "lower_mark_eV": -5.2, "upper_mark_eV": -1.3}, "Si 3p": {"electrons_per_atom": 2.8, "centre_eV": -3.46, "lower_mark_eV": -8.0, "upper_mark_eV": -0.7}}, "states_at_the_fermi_level_per_eV_per_atom": 0.34, "mean_states_per_eV_per_atom_in_ranges_from_the_fermi_level": {"−1.5 to 0 eV": 0.47, "−0.3 to 0 eV": 0.4, "0 to 0.3 eV": 0.29, "0 to 1.5 eV": 0.28}, "shares_at_the_fermi_level_percent": {"Si 3p": 48, "Rh 4d": 20, "Sr 4d": 14, "the rest": 18}, "states_at_the_fermi_level_per_eV_per_atom_of_its_element": {"Sr 4d": 0.24, "Rh 4d": 0.35, "Si 3p": 0.27}}, "ground_state": {"method": "r²SCAN", "program": "our DFT code", "energy_above_hull_meV_per_atom": 0, "magnetic_order": "none"}, "notes_on_the_results": {"notes": ["Within 1.5 eV of the Fermi level the density of states, per eV and atom and averaged over about 0.1 eV, is highest (0.53) at −1.25 eV. Within 1.5 eV of the Fermi level it is lowest (0.22) at the upper end of that range."]}, "run_times": {"this_property": ["Our DFT code, r²SCAN single point with density of states, 2 runs (5 atoms, 9×9×9 k-mesh, 17×17×17 k-mesh for the density of states): 35 to 40 s each on 4 vCPUs (AMD EPYC).", "Of these, the runs added for the analysis of the shells (methods run: r²SCAN) used 2.3 vCPU-minutes.", "Of these, the runs added for the analysis of the Fermi level (methods run: r²SCAN) used 2.7 vCPU-minutes.", "A calculation may also rest on runs that weren't added for it."]}}